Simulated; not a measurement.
{"formula": "BaPdThSe3", "space_group": "Cmcm", "property": "refractive index and optical absorption", "method": {"name": "r²SCAN+rVV10 by independent particles, moved to HSE06's gap, without excitons, local fields, phonons or spin–orbit coupling", "program": "dft", "known_error": "In our tests on 54 crystals with direct gaps over 1.2 eV, it missed the refractive index measured below the gap by 3% on average, while Abbe numbers were about a quarter too high, and absorption near the edge was often only half the measured."}, "notes": ["The onsets share the error of HSE06's gap. In our tests on nine compounds of Pd, Pt or Ir without moments, none an oxide, fluoride or chloride, HSE06 missed the measured gap by 0.3 eV on average, either way.", "Coordinates of k are in the reciprocal axes of the conventional cell."], "caution": "Some of these results are doubtful; see the notes after them.", "structure": {"cell": {"a": 4.228, "b": 14.198, "c": 10.643}, "sites": [["Ba", "4c", 0, 0.2517, 0.25], ["Pd", "4c", 0, 0.5302, 0.25], ["Th", "4a", 0, 0, 0], ["Se", "4c", 0, 0.9212, 0.25], ["Se", "8f", 0, 0.36, 0.5559]], "relaxed_in": "r²SCAN+rVV10", "starting_structure": "a calculated one from the Alexandria database"}, "values": {"refractive_index_at_long_wavelengths": 2.84, "electronic_permittivity": 8.08, "refractive_index_at_589_nm": 3.28, "refractive_index_at_589_nm_by_polarisation": {"along a": 3.31, "along b": 3.2, "along c": 3.34}, "birefringence_at_long_wavelengths": 0.185, "birefringence_at_589_nm": 0.141, "abbe_number": null, "onset_of_direct_absorption_at_1_per_μm_eV": 1.85, "onset_above_band_gap_eV": 0.47, "onset_of_direct_absorption_at_10_per_μm_eV": 2.65, "direct_absorption_at_589_nm_per_μm": 3.7, "efficiency_of_an_ideal_solar_cell_0.5_μm_thick_by_direct_absorption_percent": 19.9}, "ground_state": {"method": "r²SCAN+rVV10", "program": "dft", "energy_above_hull_meV_per_atom": 1, "magnetic_order": "none"}, "notes_on_the_results": {"notes": ["Every transition is moved up by 0.39 eV, which makes the least direct gap 1.43 eV, as in HSE06. The band gap in HSE06 is 1.38 eV, and without phonons nothing is absorbed between the two.", "The transition across r²SCAN+rVV10's least direct gap, at the zone-boundary point k = (0, 1, 0), is forbidden or nearly so: its Kane energy 2|p|²/m is under 0.01 eV. The first transition at that point whose mean Kane energy is 1 eV or more lies 1.33 eV higher.", "Direct absorption that is under 1 per μm, but can still matter in a thick piece, begins at the least direct gap of 1.43 eV.", "The polarisations' onsets lie close together: their spread, from where one reaches 1 per μm to where all do, is 0.07 eV.", "Up to 8 eV, the mean ε₂, smoothed by 0.1 eV, has peaks of 11 at 3.4 eV and 8.7 at 5.6 eV.", "Light of 589 nm lies above the direct gap, so the index there is the real part of a complex one, which we haven't tested and which can change fast with the wavelength. The mean index rises by 0.0792 from 656 to 486 nm, for an Abbe number of 28.9, which doesn't count, since the crystal absorbs at or near those wavelengths.", "Sunlight (AM1.5G) offers 33.8 mA/cm² above the band gap of 1.38 eV, of which a film 500 nm thick on a mirror, with no reflection at its front, absorbs 20.3 by direct transitions. With only the radiative loss of a perfect absorber with that gap, a film's efficiency would be 19.9%.", "The remaining notes are on the crystal's structure and ground state.", "At its size, the gap in r²SCAN+rVV10 is typically 20 to 40% too narrow, by our tests, and can be under half the real one."]}, "run_times": {"this_property": ["HSE06 single point with band energies (12 atoms, 81 k-points, bands at 5 k-points): 26 s on 16 vCPUs (AMD EPYC).", "r²SCAN+rVV10 single point with independent-particle optics (12 atoms, 81 k-points, 190 bands, k·p interpolation between the k-points): 3.8 min on 4 vCPUs (Intel Xeon).", "r²SCAN+rVV10 single point with independent-particle optics (12 atoms, 81 k-points, 1 k-point for the optics, 63 empty bands): 69 s on 4 vCPUs (Intel Xeon).", "Together these used 27 vCPU-minutes."]}}